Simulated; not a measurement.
{"formula": "K2Sn(BO3)2", "space_group": "R-3m", "property": "refractive index and optical absorption", "method": {"name": "r²SCAN by independent particles, moved to HSE06's gap, without excitons, local fields, phonons or spin–orbit coupling", "program": "dft", "known_error": "In our tests on 54 crystals with direct gaps over 1.2 eV, it missed the refractive index measured below the gap by 3% on average, while Abbe numbers were about a quarter too high, and absorption near the edge was often only half the measured."}, "notes": ["The remaining notes are on the crystal's structure and ground state.", "The gap in r²SCAN is typically 20 to 30% too narrow, by our tests."], "structure": {"cell": {"a": 5.203, "c": 17.606}, "sites": [["K", "6c", 0, 0, 0.2075], ["Sn", "3a", 0, 0, 0], ["B", "6c", 0, 0, 0.4005], ["O", "18h", 0.1528, 0.8472, 0.596]], "relaxed_in": "r²SCAN", "starting_structure": "a calculated one, made by putting other elements into a structure from the Materials Project or the Crystallography Open Database and relaxing it with the learned potential PET-OMat"}, "values": {"refractive_index_at_long_wavelengths": 1.65, "electronic_permittivity": 2.74, "refractive_index_at_589_nm": 1.67, "refractive_index_at_589_nm_by_polarisation": {"across c": 1.69, "along c": 1.63}, "birefringence_at_long_wavelengths": 0.056, "birefringence_at_589_nm": 0.06, "abbe_number": 63, "onset_of_direct_absorption_at_1_per_μm_eV": 5.8, "onset_above_band_gap_eV": 1.49, "onset_of_direct_absorption_at_10_per_μm_eV": 6.74, "direct_absorption_at_589_nm_per_μm": 0, "efficiency_of_an_ideal_solar_cell_0.5_μm_thick_by_direct_absorption_percent": 0.0}, "ground_state": {"method": "r²SCAN", "program": "dft", "energy_above_hull_meV_per_atom": 5, "magnetic_order": "none"}, "notes_on_the_results": {"notes": ["Every transition is moved up by 1.14 eV, which makes the least direct gap 4.31 eV, as in HSE06. That is also its band gap.", "The transition across r²SCAN's least direct gap, at Γ, is forbidden or nearly so: its Kane energy 2|p|²/m is under 0.01 eV. The first transition at that point whose mean Kane energy is 1 eV or more lies 1.48 eV higher.", "Direct absorption that is under 1 per μm, but can still matter in a thick piece, begins at the least direct gap of 4.31 eV.", "Some polarisation reaches 1 per μm at 5.79 eV, and at 6.60 eV all of them do, a spread of 0.81 eV. By axis, it is first reached at 5.79 eV across c and 6.60 eV along c.", "Up to 11 eV, the mean ε₂, smoothed by 0.1 eV, has peaks of 0.88 at 7.5 eV and 2.7 at 10.4 eV.", "The onsets share the error of HSE06's gap. In our tests on crystals other than halides to which it gave 4 to 6 eV, HSE06 missed 14 measured band gaps by 0.4 eV on average, nearly always too narrow, and 28 edges of absorption by as much, either way."]}, "run_times": {"this_property": ["HSE06 single point with band energies (11 atoms, 50 k-points, bands at 1 k-point): 7 s on 16 vCPUs (AMD EPYC).", "r²SCAN single point with independent-particle optics (11 atoms, 162 k-points, 81-point k-mesh for the optics, 69 bands, k·p interpolation between the k-points): 22 s on 4 vCPUs (Intel Xeon).", "r²SCAN single point with independent-particle optics (11 atoms, 162 k-points, 1 k-point for the optics, 18 empty bands): 8 s on 4 vCPUs (AMD EPYC).", "Together these used 3.9 vCPU-minutes."]}}